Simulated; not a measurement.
{"formula": "La3CuO", "space_group": "Pnma", "property": "electric field gradients and quadrupole couplings", "method": {"name": "r²SCAN", "program": "dft", "known_error": "In our tests on 74 crystals, 83 quadrupole couplings of various elements lay typically 10% from the measured ones, and within 25% four times in five, though small ones can be far off."}, "notes": ["The gradients are for atoms at rest. Vzz is the tensor's principal value of largest size. A coupling is the size of eQVzz/h, for the isotope's tabulated quadrupole moment Q (Stone, IAEA, INDC(NDS)-0833, 2021). A site's number counts its element's sites in the structure's order."], "caution": "Some of these results are doubtful; see the notes after them.", "values": {"sites": {"La1": {"Vzz_1e21_V_per_m2": 5.57, "asymmetry": 0.6, "isotope": "139La", "quadrupole_coupling_size_MHz": 27.7, "highest_NQR_line_MHz": 5.72}, "La2": {"Vzz_1e21_V_per_m2": -11.9, "asymmetry": 0.67, "isotope": "139La", "quadrupole_coupling_size_MHz": 59.4, "highest_NQR_line_MHz": 12.1}, "Cu": {"Vzz_1e21_V_per_m2": 3.38, "asymmetry": 0.76, "Vzz_axis": "at 50° to its shortest bond (to La)", "isotope": "63Cu", "quadrupole_coupling_size_MHz": 18.0, "highest_NQR_line_MHz": 9.81}, "O": {"Vzz_1e21_V_per_m2": 0.99, "asymmetry": 0.27, "isotope": "17O", "quadrupole_coupling_size_MHz": 0.612, "highest_NQR_line_MHz": 0.181}}}, "structure": {"cell": {"a": 7.235, "b": 10.101, "c": 6.687}, "sites": [["La", "4c", 0.0221, 0.25, 0.1258], ["La", "8d", 0.2025, 0.0562, 0.6948], ["Cu", "4c", 0.419, 0.25, 0.9456], ["O", "4a", 0, 0, 0]], "relaxed_in": "r²SCAN", "starting_structure": "a guess, made by putting other elements into another crystal's structure, and relaxing or resizing it with learned potentials"}, "ground_state": {"method": "r²SCAN", "program": "dft", "energy_above_hull_meV_per_atom": 12, "magnetic_order": "none"}, "notes_on_the_results": {"notes": ["By Löwdin's projections, Cu's d orbitals hold 9.65 electrons, and dxy + dx²−y² − (dxz + dyz)/2 − dz² is 0.00, with z along the axis of Vzz. These counts move charge from anions to cations, so they compare only between sites with like neighbours, and to about 0.03 electron. A positive imbalance makes Vzz more positive, but uneven p orbitals, which aren't counted, often outweigh it.", "At La1, La2 and O, a coarser mesh of k-points may change the gradient by up to a quarter, or by 0.04 × 10²¹ V/m² where it is small."]}, "run_times": {"this_property": ["r²SCAN single point with electric field gradients, 2 runs (20 atoms): 20 s (200 k-points) and 37 s (400 k-points) on 16 vCPUs (AMD EPYC).", "r²SCAN single point (20 atoms, 200 k-points): 27 s on 16 vCPUs (AMD EPYC).", "Together these used 22 vCPU-minutes."]}}